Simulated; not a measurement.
{"formula": "LaNiSb2", "space_group": "P4/nmm", "property": "surface energy and work function", "of": {"face": "(0 0 1)", "terminations": ["La, with Sb at 1.20 Å beneath it as cut", "2 Sb, with La at 2.60 Å beneath it as cut"]}, "method": {"name": "r²SCAN on a slab", "program": "dft", "known_error": "In our r²SCAN tests, work functions were 0.2 eV too low on average and up to 0.7 (37 faces of 16 crystals), and five elements' mean surface energies within 21% of measurement; compounds' are untested."}, "notes": ["The surface stress is rough: in our test on one face of a metal, it went from 0.8 to 1.9 N/m with the mesh and the thickness.", "The cut breaks 20.5 La–Sb (3.41 Å) bonds per nm², for the two new faces together.", "The slab's two sides differ, so its energy and stress are their means, and any pair of numbers is in the order of the terminations.", "The slab is bare and stoichiometric. A learned potential (PET-OMat) chose its cut and starting positions, from which r²SCAN relaxed it, with its middle held. A reconstruction may have been missed, and no other thickness was tried.", "The values leave out spin–orbit coupling."], "structure": {"origin_choice": 2, "cell": {"a": 4.421, "c": 10.089}, "sites": [["La", "2c", 0.25, 0.25, 0.2426], ["Ni", "2a", 0.75, 0.25, 0], ["Sb", "2b", 0.75, 0.25, 0.5], ["Sb", "2c", 0.25, 0.25, 0.8765]], "relaxed_in": "r²SCAN", "starting_structure": "a calculated one from the Materials Project", "slab": {"atoms": 16, "thickness_A": 20.2, "surface_cell": {"a": 4.42, "b": 4.42, "gamma": 90.0}}}, "values": {"mean_surface_energy_J_per_m2": 0.94, "work_function_eV": [2.16, 5.37], "mean_tensile_surface_stress_averaged_over_directions_N_per_m": 0.5, "outer_atoms_move_out_from_slab_middle_A": [{"La": -0.4}, {"Sb": 0.05}]}, "ground_state": {"method": "r²SCAN", "program": "dft", "energy_above_hull_meV_per_atom": 43, "magnetic_order": "none"}, "notes_on_the_results": {"notes": ["Another cut of this face gives 0.82 J/m²."]}, "run_times": {"this_property": ["The learned potential PET-OMat, first guess at the structure, which DFT may not use (8 atoms): 10 s on 4 vCPUs (AMD EPYC).", "The learned potential PET-OMat, screening and relaxations of candidate slabs, 3 runs (at most 112 atoms): from 26 s (1 face) to 4.8 min (12 faces) on 16 vCPUs, summing to 6.3 min.", "r²SCAN relaxation in a fixed cell, 4 runs (cell with vacuum): from 21 s (16 atoms, 81 k-points, 5 steps) to 85 s (32 atoms, 45 k-points, 6 steps) on 16 vCPUs (AMD EPYC), summing to 3.5 min.", "r²SCAN single point, 5 runs: from 17 s (16 atoms, 169 k-points, cell with vacuum) to 55 s (32 atoms, 91 k-points, cell with vacuum) on 16 vCPUs (AMD EPYC), summing to 2.9 min.", "r²SCAN single point, 3 runs (8 atoms): from 23 s (1,183 k-points) to 55 s (1,105 k-points) on 4 vCPUs (AMD EPYC), summing to 2.2 min.", "Together these used 3.6 vCPU-hours.", "These runs were for 4 cuts of its faces together."]}}